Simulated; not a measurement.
{"formula": "Ac6OsO12", "space_group": "R-3", "property": "band gap", "method": {"name": "HSE06, without phonons or spin–orbit coupling", "program": "dft", "known_error": "In our one test on a magnet of a 4d or 5d metal HSE06's gap was about 2 eV wider than the measured one, and in 44 magnetic insulators of 3d metals it missed by 0.7 eV on average."}, "notes": ["The least direct gap is taken within one spin.", "HSE06's band edges were sought on its k-mesh, at points where the ground state's bands lie at or near their edges, and where its own levels pointed to a narrower gap. So a place that symmetry doesn't fix is usually taken from those bands, and is only rough.", "Spin–orbit coupling, which is left out, may change this gap.", "Coordinates of k are in the reciprocal axes of the conventional cell.", "The remaining notes are on the crystal's structure and ground state.", "The magnetic orders were compared without spin–orbit coupling, which is strong on Os, and can change which is lowest.", "r²SCAN can choose the wrong magnetic order, or give one to a crystal that really has none."], "caution": "Some of these results are doubtful; see the notes after them.", "structure": {"cell": {"a": 10.643, "c": 10.233}, "sites": [["Ac", "18f", 0.0496, 0.2554, 0.6513], ["Os", "3a", 0, 0, 0], ["O", "18f", 0.04, 0.1709, 0.8966], ["O", "18f", 0.0404, 0.229, 0.4064]], "relaxed_in": "r²SCAN", "starting_structure": "a calculated one from the Alexandria database"}, "values": {"band_gap_eV": 1.46, "gap_type": "indirect", "valence_top_at": "near k = (0.5, 0.05, 0.23)", "conduction_bottom_at": "zone-boundary point k = (0, 1, 0.5)", "least_direct_gap_eV": 1.54, "least_direct_gap_at": "zone-boundary point k = (0.5, 0, 0.5)", "band_gap_with_spin_orbit_eV": null}, "ground_state": {"method": "r²SCAN", "program": "dft", "energy_above_hull_meV_per_atom": 12, "band_gap_eV": 0.31, "band_gap_with_spin_orbit_eV": 0.32, "magnetic_order": "ferromagnetic", "kind_of_order_is_decided_in_this_method": false}, "notes_on_the_results": {"notes": ["Both edges belong to the majority spin.", "HSE06 can hold up moments and open a false gap in a compound of a 4d or 5d metal that is really a metal, as many ruthenates and molybdates are.", "HSE06 with spin–orbit coupling isn't set up here for magnets. The change that the coupling makes in r²SCAN would leave a gap of 1.47 eV, but what it does to this partly filled shell there needn't hold in HSE06.", "The remaining notes are on the crystal's structure and ground state.", "The magnetic order is undecided, since the lowest states are too close to rank with confidence. The spins lie 7.0 Å or more apart and hardly couple, so they would be paramagnetic at all but the lowest temperatures.", "A distortion to a lower symmetry strains the crystal by up to 0.4% and shifts atoms by up to 0.06 Å, which is averaged out in the structure that is given."]}, "run_times": {"this_property": ["HSE06 single point with band energies (19 atoms, 18 k-points, bands at 10 k-points, spin-polarised): 1.8 min on 32 vCPUs (AMD EPYC)."]}}